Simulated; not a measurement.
{"property": "energy of a planar fault", "host": "InSb", "host_structure": "zinc-blende", "fault": "antiphase boundary on (1 1 0)", "condition": "+2% of biaxial strain", "series": ["The antiphase boundary on (1 1 0) in zinc-blende InSb, by biaxial strain"], "definition": "The energy is the excess over the perfect crystal, for each unit of the fault's area. The two elements change places across the boundary, so that as built like atoms bond, as many of each. As it relaxed, its two sides moved 0.3 Å sideways from the ideal structure's. The strain lies in the fault's plane, and the crystal is free along the normal.", "method": "r²SCAN, with plane waves and PAW, in a periodic cell of 52 atoms with no vacuum, and two boundaries in its 60 Å. Its structure was searched for in the unstrained neutral crystal. The learned potential PET-MAD relaxed 4 shaken starts, and 4 in cells doubled in the plane. r²SCAN relaxed the ideal structure, the potential's lowest and a shake of the best, with the atoms and the cell's third vector free. No atom was added or removed. The best was then shaken and relaxed again with the biaxial strain, so a quite different form that this favours would be missed. The plane waves faded out smoothly about a cutoff of 360 eV, with Gaussian smearing of 0.01 eV, and energies are taken to zero width. It was relaxed on 6×4×1 k-points, and its energy is on 10×7×1. The DFT code's search for lower electronic states ran on each final structure, and included magnetic ones. HSE06, PBEsol and LDA repeated it as single points on r²SCAN's structures, at 300, 300 and 300 eV. The structures were scaled by 0.995 for PBEsol and 0.984 for LDA, which brings the pure host to that functional's own volume. HSE06 took the coarser mesh, and its energies add r²SCAN's change from that to the finer one. TASK gave band edges alone. There is no spin–orbit coupling, and no vibration or temperature. Neighbours are listed out to 3.46 Å, or to 1.22 times the nearest one's distance if that is more.", "known_errors": "Boundaries of this sort haven't been checked against measurements. Cells half as long again moved 14 faults' energies by 1.2 mJ/m² (0.5%) on average, and at most by 9 (2.5%). A search with about three times the starts changed none of 19 boundaries drawn at random. The effect of strain or of carriers hasn't been checked against measurements.", "doubts": ["Some of these results are doubtful; see the notes after them."], "fault_energy_mJ_per_m2": {"r2SCAN": 207, "HSE06": 210, "PBEsol": 174, "LDA": 180}, "agreement": "The methods agree on the sign. They span 36, or 19% of their mean size.", "band_edges": {"about": "These are one-electron levels of the repeated cell, with no exciton. Each shift is from the perfect crystal's edge, aligned by the atoms' potentials midway between faults, and a narrowing over the gap means that the bands overlap. r²SCAN looked for the edges at the crystal's valleys and along lines of the plane's zone, and the other functionals took its best k-points, which are in the cell's first two reciprocal vectors. A share is a level's within 4 Å of a fault's middle, where 31% of the atoms lie. A level that the fault binds weakly or repels depends on the faults' spacing. A shift away from the gap comes from the repetition, and a lone fault has none. Against 12 measured falls of an exciton's energy at stacking faults, HSE06's narrowing had a median error of 23% (0.03 eV). It was within 15% for six of seven faults in 4H-SiC and 78% too large for the (4,1) fault, and 31 to 52% too small in GaN, ZnO and GaAs. Other boundaries' levels weren't checked. Cells half as long again moved five narrowings by 0.02 eV (14%) on average, and more than doubled 3C-SiC's, which is polar.", "HSE06": {"perfect_gap_eV": 0.052, "narrowing_eV": 0.046, "last_filled_level": {"shift_eV": 0.223, "share_near_a_fault": 0.41, "k_in_the_plane": [0.05, 0.0]}, "first_empty_level": {"shift_eV": 0.177, "share_near_a_fault": 0.39, "k_in_the_plane": [0.025, 0.0]}}, "r2SCAN": {"perfect_gap_eV": 0.156, "narrowing_eV": 0.151, "last_filled_level": {"shift_eV": 0.315, "share_near_a_fault": 0.39, "k_in_the_plane": [0.05, 0.0]}, "first_empty_level": {"shift_eV": 0.164, "share_near_a_fault": 0.36, "k_in_the_plane": [0.025, 0.0]}}, "TASK": {"perfect_gap_eV": 0.082, "narrowing_eV": 0.081, "last_filled_level": {"shift_eV": 0.203, "share_near_a_fault": 0.39, "k_in_the_plane": [0.025, 0.0]}, "first_empty_level": {"shift_eV": 0.122, "share_near_a_fault": 0.38, "k_in_the_plane": [0.0, 0.0]}}, "agreement_on_the_narrowing": "The methods agree on the sign. They span 0.105, or 113% of their mean size."}, "at_the_fault_r2SCAN": {"energy_for_each_cell_of_the_plane_meV": 407.7, "area_of_that_cell_ang2": 31.61, "on_the_coarser_mesh_mJ_per_m2": 204, "expansion_along_the_normal_ang": 0.035, "nearest_inequivalent_atoms": [{"element": "Sb", "height_ang": -3.47, "neighbours_ang": "1 In at 2.846, 1 In at 2.859, 2 In at 2.871", "bader_charge_e": -0.55}, {"element": "In", "height_ang": -3.45, "neighbours_ang": "1 Sb at 2.862, 2 Sb at 2.871, 1 Sb at 2.889", "bader_charge_e": 0.53}, {"element": "Sb", "height_ang": -1.2, "neighbours_ang": "1 Sb at 2.846, 1 In at 2.889, 2 In at 2.902", "bader_charge_e": -0.37}, {"element": "In", "height_ang": -1.07, "neighbours_ang": "1 In at 2.803, 1 Sb at 2.859, 2 Sb at 2.902", "bader_charge_e": 0.38}]}, "perfect_crystal_r2SCAN": {"space_group": "F-43m (216)", "unstrained_cell_to_which_the_indices_refer": {"a_ang": 6.555, "b_ang": 6.555, "c_ang": 6.555, "alpha": 90.0, "beta": 90.0, "gamma": 90.0}, "bulk_modulus_at_fixed_shape_and_sites_GPa": 43, "unstrained_gap_eV": 0.03, "stress_xx_yy_zz_GPa_tension_positive": [1.9, 1.4, 0.0], "atoms": [{"element": "In", "neighbours_ang": "2 Sb at 2.854, 2 Sb at 2.877", "bader_charge_e": 0.54}, {"element": "Sb", "neighbours_ang": "2 In at 2.854, 2 In at 2.877", "bader_charge_e": -0.54}]}, "structure_r2SCAN": {"space_group": "Pmma (51)", "cell_ang": [[4.728, 0.0, 0.0], [0.0, 6.686, 0.0], [0.0, 0.0, 59.601]], "atoms_ang": ["In 2.363 3.522 1.117", "Sb -0.001 5.160 1.111", "In -0.001 0.180 3.396", "Sb 2.363 1.818 3.410", "In 2.363 3.522 5.705", "Sb -0.001 5.160 5.682", "In -0.001 0.183 7.961", "Sb 2.363 1.820 8.004", "In 2.363 3.560 10.277", "Sb -0.001 5.190 10.259", "In -0.001 0.068 12.653", "Sb 2.363 1.746 12.524", "Sb 2.363 3.272 14.926", "In -0.001 4.950 14.797", "Sb -0.001 -0.172 17.191", "In 2.363 1.458 17.173", "Sb 2.363 3.198 19.446", "In -0.001 4.835 19.489", "Sb -0.001 -0.142 21.768", "In 2.363 1.496 21.745", "Sb 2.363 3.200 24.039", "In -0.001 4.838 24.054", "Sb -0.001 -0.142 26.339", "In 2.363 1.496 26.333", "Sb 2.363 3.200 28.625", "In -0.001 4.838 28.625", "Sb -0.001 -0.142 30.911", "In 2.363 1.496 30.918", "Sb 2.363 3.200 33.211", "In -0.001 4.838 33.196", "Sb -0.001 -0.142 35.482", "In 2.363 1.496 35.505", "Sb 2.363 3.198 37.804", "In -0.001 4.835 37.761", "Sb -0.001 -0.172 40.059", "In 2.363 1.458 40.077", "Sb 2.363 3.272 42.325", "In -0.001 4.950 42.453", "In -0.001 0.068 44.598", "Sb 2.363 1.746 44.726", "In 2.363 3.560 46.974", "Sb -0.001 5.190 46.992", "In -0.001 0.183 49.290", "Sb 2.363 1.820 49.247", "In 2.363 3.522 51.546", "Sb -0.001 5.160 51.569", "In -0.001 0.180 53.855", "Sb 2.363 1.818 53.840", "In 2.363 3.522 56.133", "Sb -0.001 5.160 56.139", "In -0.001 0.180 58.426", "Sb 2.363 1.818 58.426"]}, "notes_on_the_results": {"doubts": ["In HSE06 the DFT code warned of gap_may_close. That is a numerical caution on a cell with little or no gap, and not a finding."]}, "run_times": ["r²SCAN relaxation of the perfect crystal, in the DFT code (2 atoms): 9 s on 8 vCPUs (AMD EPYC).", "a search of a boundary's structures on the learned potential PET-MAD (52 atoms): 71 s on 16 vCPUs (AMD EPYC).", "r²SCAN relaxation of a fault, with single points of it and of the perfect crystal, in the DFT code (52 atoms): 1,227 s on 16 vCPUs (Intel Xeon).", "r²SCAN relaxation of a fault under its strain or carriers, with single points of it and of the perfect crystal, in the DFT code (52 atoms): 466 s on 16 vCPUs (AMD EPYC).", "HSE06 single points on r²SCAN's structures, in the DFT code (52 atoms): 1,825 s on 16 vCPUs (Intel Xeon).", "PBEsol search for the perfect crystal's volume, in the DFT code (2 atoms): 16 s on 8 vCPUs (Intel Xeon).", "PBEsol single points on r²SCAN's structures, in the DFT code (52 atoms): 126 s on 16 vCPUs (AMD EPYC).", "LDA search for the perfect crystal's volume, in the DFT code (2 atoms): 14 s on 8 vCPUs (Intel Xeon).", "LDA single points on r²SCAN's structures, in the DFT code (52 atoms): 121 s on 16 vCPUs (AMD EPYC).", "TASK single points on r²SCAN's structures, in the DFT code (52 atoms): 890 s on 16 vCPUs (Intel Xeon)."]}